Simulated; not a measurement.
{"formula": "RhGeTe3", "space_group": "R-3", "property": "orbital make-up of the electronic states", "method": {"name": "r²SCAN+rVV10, with Löwdin's projections of the states", "program": "our DFT code", "known_error": "In our tests on 61 crystals, our DFT code and VASP agreed within 0.05 eV on a centre and 1 point on a share nine times in ten, but another choice of orbitals often changes a share by 10 to 60% of itself, and typically moves a centre by 0.1 eV, or by 0.3 for an early metal's d and 0.7 for a metal's p."}, "notes": ["Our DFT code projects the states on free atoms' orbitals, made orthogonal by Löwdin's method, and our own script averages over energy, so counts and shares are approximate.", "A shell's centre is the mean energy of the middle 80% of its filled states, over all its element's atoms, and its marks are the means around their 10% and 90% points. Its count includes its share of the bonds, so a formally empty shell has one too.", "Energies are from the valence-band top, and states are counted down to −12 eV, or −17 for Ge 4s, Ge 4p, Te 5s and Te 5p. A shell may have gaps between its marks, so its centre is a mean and needn't be a level. Weight in a distant band can pull a mark far out, and the centre too.", "The shares of the highest filled and the lowest empty state are means over any states that are degenerate with them. Those within 0.3 eV can differ, since a flatter band nearby can outweigh that state.", "The rest of the states lies in shells that aren't named, such as most elements' outer s, or in no orbital, as between the atoms. Most metals' empty p shells aren't projected on, so their neighbours' counts and shares take in part of that weight.", "These states are calculated without spin–orbit coupling, which would split Te 5p, and could mix or swap the make-up of the band edges.", "The remaining notes are on the crystal's structure and ground state.", "With spin–orbit coupling a gap in r²SCAN+rVV10 is usually too narrow, so it needn't be nearer the real one than the gap without."], "caution": "The crystal's structure or ground state is in some doubt; see the notes after the results.", "structure": {"cell": {"a": 6.815, "c": 19.986}, "sites": [["Rh", "6c", 0, 0, 0.1652], ["Ge", "6c", 0, 0, 0.4403], ["Te", "18f", 0.0042, 0.3801, 0.4192]], "relaxed_in": "r²SCAN+rVV10", "starting_structure": "a calculated one from the Alexandria database"}, "values": {"filled_shells": {"Rh 4d": {"electrons_per_atom": 8.3, "centre_eV": -2.63, "lower_mark_eV": -4.5, "upper_mark_eV": -1.1}, "Ge 4s": {"electrons_per_atom": 1.4, "centre_eV": -9.18, "lower_mark_eV": -13.1, "upper_mark_eV": -4.8}, "Ge 4p": {"electrons_per_atom": 2.6, "centre_eV": null, "lower_mark_eV": null, "upper_mark_eV": -1.1}, "Te 5s": {"electrons_per_atom": 1.8, "centre_eV": -11.41, "lower_mark_eV": -12.7, "upper_mark_eV": -6.2}, "Te 5p": {"electrons_per_atom": 4.1, "centre_eV": -3.1, "lower_mark_eV": -5.7, "upper_mark_eV": -0.8}}, "shares_within_0.3_eV_of_the_valence_band_top_percent": {"Te 5p": 80, "Rh 4d": 12, "Ge 4p": 4, "Te 5s": 1, "Ge 4s": 1, "the rest": 2}, "shares_within_0.3_eV_of_the_conduction_band_bottom_percent": {"Te 5p": 47, "Rh 4d": 28, "Ge 4p": 8, "Ge 4s": 7, "Te 5s": 7, "the rest": 3}, "shares_of_the_highest_filled_state_percent": {"Te 5p": 96, "Ge 4p": 3, "the rest": 1}, "shares_of_the_lowest_empty_state_percent": {"Te 5p": 40, "Rh 4d": 33, "Ge 4p": 9, "Te 5s": 9, "Ge 4s": 7, "the rest": 3}}, "ground_state": {"method": "r²SCAN+rVV10", "program": "our DFT code", "energy_above_hull_meV_per_atom": 26, "magnetic_order": "none"}, "notes_on_the_results": {"notes": ["Part of Ge 4p lies far down, among the s bands, which pull its lower mark down to −11.5 eV, and can pull its centre too, which comes out at −4.34 eV, so neither is given as a value.", "The remaining notes are on the crystal's structure and ground state.", "In r²SCAN+rVV10, a gap as narrow as this crystal's is often half the real one, or less."]}, "run_times": {"this_property": ["Our DFT code, r²SCAN+rVV10 single point with density of states (10 atoms, 5×5×5 k-mesh, 10×10×10 k-mesh for the density of states): 30 s on 16 vCPUs (AMD EPYC)."]}}